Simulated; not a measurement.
{"formula": "Ba3CoSb2O9", "space_group": "P6_3/mmc", "property": "effective masses", "method": {"name": "r²SCAN+U without spin–orbit coupling or phonons, as the bare bands' conductivity masses, averaged over each edge's carriers at 300 K", "program": "The DFT code and BoltzTraP2 26.3.1"}, "notes": ["A carrier's mass is the harmonic mean over directions.", "The distance to the next band is the least at one k-point, among the states within 0.1 eV of the edge.", "The masses are averaged over magnetic domains.", "The moments are held in their order, which a real crystal may have lost at 300 K. Another order, even of nearly the same energy, can halve or double a heavy mass.", "Values are capped at 50 mₑ. A heavier mass is only rough, and the interpolation's noise can make it far too light.", "These masses can depend strongly on the U, and with the same U two codes differed by a quarter in one of our tests. Real carriers in such a crystal may hop as small polarons, which are left out.", "The remaining notes are on the crystal's structure and ground state.", "In our tests on oxides, the gap in r²SCAN with a U missed measured ones by 0.5 eV on average, and was about as often too wide as too narrow.", "r²SCAN+U can choose the wrong magnetic order, or give one to a crystal that really has none."], "caution": "Some of these results are doubtful; see the notes after them.", "structure": {"cell": {"a": 5.868, "c": 14.514}, "sites": [["Ba", "2b", 0, 0, 0.25], ["Ba", "4f", "1/3", "2/3", 0.0877], ["Co", "2a", 0, 0, 0], ["Sb", "4f", "1/3", "2/3", 0.6518], ["O", "6h", 0.5186, 0.0372, 0.25], ["O", "12k", 0.1696, 0.3392, 0.5844]], "relaxed_in": "r²SCAN+U (U = 2.3 eV on Co)", "starting_structure": "a measured one from the Crystallography Open Database"}, "values": {"electron_mass_mₑ": 0.39, "electron_masses_by_direction_mₑ": {"in the ab plane": 0.39, "along c": 0.37}, "electron_density_of_states_mass_mₑ": 0.38, "effective_density_of_conduction_states_at_300_K_per_cm3": 5.8e+18, "distance_to_the_next_conduction_band_of_its_spin_eV": 0.55, "hole_mass_mₑ": 8.0, "hole_masses_by_direction_mₑ": {"in the ab plane": 5.4, "along c": "over 50"}, "hole_density_of_states_mass_mₑ": 9.0, "effective_density_of_valence_states_at_300_K_per_cm3": 6.8e+20, "distance_to_the_next_valence_band_of_its_spin_eV": 0.0}, "ground_state": {"method": "r²SCAN+U", "program": "dft", "energy_above_hull_meV_per_atom": 0, "magnetic_order": "antiferromagnetic"}, "notes_on_the_results": {"notes": ["Holes: 5.44 mₑ in the ab plane and 120 along c, with a harmonic mean of 7.98. Their density-of-states mass, with all bands and valleys, is 8.99 mₑ. Two bands of one spin meet at the edge.", "The magnetic cell is twice as large as the crystal's primitive cell. That folds the bands, so the next band can be the same one, brought from another wavevector."], "on_the_method": {"known_error": "We have no test on magnets or on bands as narrow as its holes', whose masses depend strongly on the functional and the U, and whose real carriers often hop as small polarons."}}, "run_times": {"this_property": ["r²SCAN+U single point with band energies, 8 runs (60 atoms, 72 k-points, spin-polarised): from 79 s (bands at 18 k-points) to 6.3 min (bands at 120 k-points) on 16 vCPUs, summing to 34 min.", "BoltzTraP2, band interpolation and Boltzmann transport (60 atoms, 16 bands, 333 irreducible k-points): 6 s on 4 vCPUs (AMD EPYC).", "Together these used 9.1 vCPU-hours."]}}